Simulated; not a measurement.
{"formula": "KMgInBr6", "space_group": "P-31c", "property": "electric field gradients and quadrupole couplings", "method": {"name": "r²SCAN+rVV10", "program": "dft", "known_error": "In our tests on 74 crystals, 83 quadrupole couplings of various elements lay typically 10% from the measured ones, and within 25% four times in five, though small ones can be far off."}, "notes": ["The gradients are for atoms at rest. Vzz is the tensor's principal value of largest size. A coupling is the size of eQVzz/h, for the isotope's tabulated quadrupole moment Q (Stone, IAEA, INDC(NDS)-0833, 2021).", "Spin–orbit coupling is left out, which can move the gradients at and beside In. In our tests it moved some heavy elements' by next to nothing, and Bi's in Bi₂Se₃ by over half.", "The remaining notes are on the crystal's structure and ground state.", "The gap of a halide in r²SCAN+rVV10 is typically 25 to 35% too narrow, by our tests."], "caution": "Some of these results are doubtful; see the notes after them.", "values": {"sites": {"K": {"Vzz_1e21_V_per_m2": -0.68, "asymmetry": 0.0, "isotope": "39K", "quadrupole_coupling_size_MHz": 0.992, "highest_NQR_line_MHz": 0.496}, "Mg": {"Vzz_1e21_V_per_m2": 0.0}, "In": {"Vzz_1e21_V_per_m2": -0.13, "asymmetry": 0.0, "isotope": "115In", "quadrupole_coupling_size_MHz": 2.42, "highest_NQR_line_MHz": 0.404}, "Br": {"Vzz_1e21_V_per_m2": 21.1, "asymmetry": 0.84, "Vzz_axis": "towards a neighbouring In", "isotope": "79Br", "quadrupole_coupling_size_MHz": 158, "highest_NQR_line_MHz": 87.7}}}, "structure": {"cell": {"a": 6.906, "c": 14.037}, "sites": [["K", "2b", 0, 0, 0], ["Mg", "2c", "1/3", "2/3", 0.25], ["In", "2d", "2/3", "1/3", 0.25], ["Br", "12i", 0.0018, 0.3698, 0.1399]], "relaxed_in": "r²SCAN+rVV10", "starting_structure": "a calculated one from the Alexandria database"}, "ground_state": {"method": "r²SCAN+rVV10", "program": "dft", "energy_above_hull_meV_per_atom": 15, "magnetic_order": "none"}, "notes_on_the_results": {"notes": ["By Löwdin's projections, Br's p orbital along the axis of Vzz holds 1.69 electrons, and the two across it 1.92 each on average. These counts move charge from anions to cations, so they compare only between sites with like neighbours, and to about 0.03 electron. In our tests such counts followed large changes of a gradient, but not always those of about 10%.", "At Mg, Vzz is under 0.005 in size, and is counted as zero.", "Where the asymmetry is near 1, Vzz's sign and axis say little."]}, "run_times": {"this_property": ["r²SCAN+rVV10 single point with electric field gradients (18 atoms, 75 k-points): 5 s on 16 vCPUs (AMD EPYC).", "r²SCAN+rVV10 single point (18 atoms, 75 k-points): 7 s on 16 vCPUs (AMD EPYC).", "Together these used 3.2 vCPU-minutes."]}}